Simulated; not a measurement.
{"property": "capture of carriers at a defect's level", "host": "Hf₀.₅Zr₀.₅O₂ in hafnia's polar orthorhombic form, with Hf and Zr in alternate (001) planes", "formula": "HfZrO4", "space_group": "Pc", "defect": "a vacancy of Zr next to an interstitial H", "symbol": "v_Zr–H_i", "level": "(0/-1)", "series": ["Capture at the levels of v_Zr–H_i in Hf₀.₅Zr₀.₅O₂ in hafnia's polar orthorhombic form, with Hf and Zr in alternate (001) planes", "Capture at the (0/-1) level of v_Zr in Hf₀.₅Zr₀.₅O₂ in hafnia's polar orthorhombic form, with Hf and Zr in alternate (001) planes, alone and with a neighbouring defect", "Capture at the (0/-1) level of H_i in Hf₀.₅Zr₀.₅O₂ in hafnia's polar orthorhombic form, with Hf and Zr in alternate (001) planes, alone and with a neighbouring defect"], "method": "Every value is calculated by DFT, and not measured, in our plane-wave PAW DFT code. Each is under its method's name: the screened hybrid HSE06; DD-r²SCAN, which is r²SCAN with a share of 1/ε∞ = 0.205 of unscreened exact exchange; the middle-range hybrid HISS; or plain r²SCAN, whose gap is too narrow. The cell has 144 sites, on r²SCAN's lattice, with one mean-value k-point and smooth cutoffs centred on 510 eV (HSE06 and HISS) and 540 eV (DD-r²SCAN and r²SCAN). Each charge's start came from a search of many sites, shapes and spins in r²SCAN and HSE06, on an earlier build. HSE06 relaxed those starts. To find two states that a downhill path joins, one charge's structure is then given the other charge and relaxed. Each method relaxed both states at those spins, and followed each along the line through the minima, with closed shells kept unpolarised. Lower electronic states were searched for at both minima's structures, and not at the other points. The points take a looser SCF tolerance than the default, which moved a test's energy by under 0.2 meV. Where the carrier leaves its orbital on the defect, the difference of the two curves is extended as a straight line. Levels have Kumagai and Oba's correction (Phys. Rev. B 89, 195205), and count from that method's own band edges. The ions beyond the cell are added, as a second vibration that a point charge displaces, to the relaxation energies, Huang–Rhys factors, light, barriers and cross-sections. Cross-sections follow Alkauskas, Yan and Van de Walle (Phys. Rev. B 90, 075202), on each method's anharmonic curves. All take HSE06's electron–phonon coupling with the bands within 26 meV of the edge, uncorrected for the cell's charge, and a point charge's Sommerfeld factor at HSE06's harmonic mean mass. That analysis is by our own code. There is no spin–orbit coupling, dispersion term, vibrational entropy or narrowing of the gap by vibrations.", "lab_check": {"result": "This kind missed most of the marks that were set before it was compared with measurements. Only its levels passed. The figures are HSE06's, mostly for Si, Ge and GaN, and no gate oxide or silicon nitride was checked.", "levels": "Passed in HSE06 and DD-r²SCAN, and missed in the other two. 55 of 57 were found, and missed by 0.13 eV on average (10% of the gap), and by up to 0.67. DD-r²SCAN's missed by 0.13, HISS's by 0.18 and r²SCAN's by 0.28. Differences within a host missed by 0.14 eV, which is 90% of their mean size, though those over 0.2 eV had the right sign in 93% of pairs. The only three in oxides (Ga₂O₃ and ZnO) were all about 0.4 eV too shallow (34 to 71% of their depth). HSE06's gaps of GaN and AlN are 8% too narrow, and the other hybrids' 5 to 16% too wide. Oxides' gaps may be further off.", "relaxation_energies": "Missed. 20 were too large by 0.17 eV on average (53% of the measured mean), as an offset and not a factor, and the other hybrids' were larger still. In GaN about 0.07 eV of that comes from how the measured ones are defined. Changes within a host were good to 28%, and those over 0.1 eV had the right sign in 96% of pairs. Ten phonon energies were 37% too low, largely as they leave out the ions beyond the cell.", "light": "Missed. All 16 energies were too low, by 0.45 eV on average (17%; DD-r²SCAN's missed by 12% and HISS's by 11%) and by up to 1.3 in ZnO, though changes over 0.2 eV within a host all had the right sign. Ten widths in GaN were within 11% on average, but their order was unreliable.", "cross_sections": "Missed badly. 30 of 44 got a value. The 16 that release under three times their relaxation energy were off by a median factor of 10, and by up to 10⁵. The other 14 were off by a median factor of about 6,000, and by up to 10¹⁰ or more, nearly all too low, as were all 7 at attractive centres.", "barriers": "Missed. The cross-sections' own had a value for only 11, which missed by 0.02 eV on average, or as much as their size. Of the 16 classical barriers on the curves, 8 were under 0.1 eV, and the rest were 0.12 to 2.3 eV. So a high barrier or a small cross-section here doesn't show that the real capture is slow."}, "known_error": "A random sample, of 69 levels of 25 defects, was repeated in HSE06 in a cell about twice as large, at one k-point. In gaps over 2 eV the levels moved by 0.3% of the gap on average, the relaxation energies by 1.5% of their mean and the barriers by 5% of theirs. In narrower gaps those were 1.3%, 7% and 27%, the last mostly in a few cases. Cross-sections typically moved under twofold, but at worst by over 10⁵ (in Ge). By the later, fuller set of those repeats, about one in nine distances between the minima, and one in seven Huang–Rhys factors, moved by 10% or more. Searching 26 crossings in all coordinates changed their barriers by about 20% of their mean, and lowered 5 by over 0.1 eV. In a small cell, VASP's HSE06 repeated 172 sums of the two relaxation energies to 0.3% of their mean in the wider gaps, and to 0.5% in the narrower. In one more it ended in another electronic state, and was 55% higher. A barrier that rests on an extended curve is rough. Searching 61 defects again, with three times the random moves, found a lower state at 7 of their 183 stable charges (4%).", "definitions": "Q is the mass-weighted distance along the straight line from the higher charge's minimum (x = 0) to the lower's (x = 1). A charge's relaxation energy is its energy at the other's structure above its own minimum. Its phonon energy is from the cell's curvature along Q about that minimum, and its Huang–Rhys factor counts the phonons in its relaxation. A barrier on the curves is the least classical energy at which the two states meet, with the carrier at its band's edge. Tunnelling or a crossing off the line can make a real activation energy far lower, and a repulsive centre's field adds to it. Marcus's is (released − λ)²/4λ, for the mean relaxation energy λ, where the two are within twofold. A capture is inverted if it releases more than the final charge's relaxation energy. Light's energies are vertical ones, between the level and that band's edge. They're given where they lie in the gap and both charges keep the carrier on the defect, and don't show that it glows. A width is at half height, for a Gaussian. It takes one vibration along the line for all those in the cell, and so is narrower than they would give wherever soft and stiff ones both take part. A cross-section is for direct capture by many phonons alone, into one final structure, and is the coefficient over √(3kT/m), with the density-of-states mass. It leaves out capture through excited or hydrogen-like states, other vibrations, Auger capture and light, so a real one can be far larger. The carrier is taken to be in its band, though many oxides trap holes by themselves. A host's atom between the sites, with an empty site beside it, has sometimes just swung aside by about 1 Å, with its bonds whole. A small v is a vacancy.", "notes_with_values_in_HSE06_unless_they_name_another_method": ["In this host HSE06 traps a hole with no defect, about 0.35 eV from its band's edge. So a defect binds one only by as much as its level is deeper than that."], "band_gap_eV": {"HSE06": 5.62, "DD-r²SCAN": 6.33, "HISS": 6.49, "r²SCAN": 4.47}, "level_above_valence_band_eV": {"HSE06": 1.6, "DD-r²SCAN": 1.93, "HISS": 2.11, "r²SCAN": 0.83}, "distance_between_the_minima_u½Å": {"HSE06": 2.76, "DD-r²SCAN": 2.76, "HISS": 2.73, "r²SCAN": 2.65}, "longest_move_of_an_atom_Å": {"HSE06": 0.25, "DD-r²SCAN": 0.25, "HISS": 0.24, "r²SCAN": 0.24}, "part_of_each_relaxation_energy_from_ions_beyond_the_cell_eV": 0.29, "states": [{"charge": 0, "net_spin_μB": 1, "structure_in_HSE06": "One O lies between the sites, with 1 O at 1.31 Å and 1 Hf at 2.37 Å. One H lies between the sites, with 1 O at 0.97 Å. A 7-fold site of Zr is empty, 1.60 Å from the O and 1.54 Å from the H. A 3-fold site of O is empty, 1.06 Å from the O and 2.68 Å from the H. The two empty sites are 2.03 Å apart. Those two atoms are 2.45 Å apart.", "relaxation_is_a_rough_one_from_an_extended_curve_in": "r²SCAN", "relaxation_energy_eV": {"HSE06": 1.46, "DD-r²SCAN": 1.51, "HISS": 1.63, "r²SCAN": 1.04}, "phonon_energy_meV": {"HSE06": 37, "DD-r²SCAN": 38, "HISS": 40, "r²SCAN": 35}, "Huang_Rhys_factor": {"HSE06": 35.0, "DD-r²SCAN": 36.0, "HISS": 37.0, "r²SCAN": 25.0}}, {"charge": -1, "net_spin_μB": 0, "structure_in_HSE06": "One H lies between the sites, with 1 O at 0.97 Å. A 7-fold site of Zr is empty, 1.41 Å from the H. Of the host's other atoms, these have drawn together: O–O from 2.73 to 1.45 Å. Of the host's other atoms, these have drawn apart: Zr–O from 2.16 to 3.26 Å.", "relaxation_energy_eV": {"HSE06": 1.58, "DD-r²SCAN": 1.61, "HISS": 1.68, "r²SCAN": 1.42}, "phonon_energy_meV": {"HSE06": 39, "DD-r²SCAN": 39, "HISS": 41, "r²SCAN": 38}, "Huang_Rhys_factor": {"HSE06": 37.0, "DD-r²SCAN": 37.0, "HISS": 38.0, "r²SCAN": 34.0}}], "electron_capture": {"reaction": "v_Zr–H_i(0) + e⁻ → v_Zr–H_i(-1)", "centre": "neutral", "energy_released_eV": {"HSE06": 4.02, "DD-r²SCAN": 4.4, "HISS": 4.38, "r²SCAN": 3.64}, "Marcus's_barrier_eV": {"HSE06": 1.03, "DD-r²SCAN": 1.29, "HISS": 1.12, "r²SCAN": 1.18}, "emitted_light_eV": {"HSE06": 2.44, "DD-r²SCAN": 2.79, "HISS": 2.7, "r²SCAN": 2.22}, "its_width_at_0_K_eV": {"HSE06": 0.62, "DD-r²SCAN": 0.63, "HISS": 0.65, "r²SCAN": 0.6}, "absorbed_light_that_frees_the_carrier_eV": {"HSE06": 5.48, "DD-r²SCAN": 5.91, "HISS": 6.01}, "direct_multiphonon_cross_section_at_300_K_cm²": {"HSE06": "under 1e-24", "DD-r²SCAN": "under 1e-24", "HISS": "under 1e-24", "r²SCAN": 4.9e-24}, "in_HSE06": {"coupling_eV_per_u½Å": 0.018, "coupling_taken_at": "v_Zr–H_i(-1)", "Sommerfeld_factor_at_300_K": 1.0}}, "hole_capture": {"reaction": "v_Zr–H_i(-1) + h⁺ → v_Zr–H_i(0)", "centre": "attractive", "energy_released_eV": {"HSE06": 1.6, "DD-r²SCAN": 1.93, "HISS": 2.11, "r²SCAN": 0.83}, "barrier_rests_on_an_extended_curve_in": "HSE06, DD-r²SCAN, HISS and r²SCAN", "barrier_on_the_curves_eV": {"HSE06": 0.01, "DD-r²SCAN": 0.04, "HISS": 0.04, "r²SCAN": 0.01}, "Marcus's_barrier_eV": {"HSE06": 0.0, "DD-r²SCAN": 0.02, "HISS": 0.03, "r²SCAN": 0.03}, "emitted_light_eV": {"HSE06": 0.14, "DD-r²SCAN": 0.42, "HISS": 0.48}, "absorbed_light_that_frees_the_carrier_eV": {"HSE06": 3.18, "DD-r²SCAN": 3.54, "HISS": 3.79, "r²SCAN": 2.25}, "doubts_on_the_cross_section": "A value over 1.7e-14 cm² passes what s-wave scattering allows at 300 K, so it only shows that the capture is very fast.", "direct_multiphonon_cross_section_at_300_K_cm²": {"HSE06": 3.9e-13, "DD-r²SCAN": 1.6e-13, "HISS": 1.4e-13, "r²SCAN": 2.8e-13}, "its_range_among_the_hybrids_in_decades": 0.4, "in_HSE06": {"coupling_eV_per_u½Å": 0.045, "coupling_taken_at": "v_Zr–H_i(0)", "Sommerfeld_factor_at_300_K": 9.0, "coefficient_at_300_K_cm³_per_s": 2.9e-06, "cross_section_cm²": {"150 K": 8.2e-13, "450 K": 2.5e-13}, "its_activation_energy_near_300_K_eV": -0.03}}, "agreement_between_methods": {"the_level_lies": {"in the gap's lower half": "HSE06, DD-r²SCAN, HISS and r²SCAN"}, "the_lower_barrier_on_the_curves_is": {"the hole's": "HSE06, DD-r²SCAN, HISS and r²SCAN"}, "the_electron's_capture_is": {"inverted": "HSE06, DD-r²SCAN, HISS and r²SCAN"}, "the_hole's_capture_is": {"inverted": "HSE06, DD-r²SCAN and HISS", "not inverted": "r²SCAN"}, "range_of_λ_among_the_hybrids_as_percent_of_its_mean": 9}, "atoms_in_HSE06": {"orbital_that_takes_the_carrier": "By Löwdin's projections at x = 0.5 and one k-point, which can make like atoms differ, it has 57% on O1 (mostly p) and 27% on O3 (mostly p), and 1% on the half of the atoms that is furthest from the defect.", "bonds_and_near_distances_that_change_most_Å_from_0_to_-1": ["O3–Hf1 3.038 → 2.779", "Hf1–O1 2.373 → 2.128", "O3–O4 4.135 → 4.374", "O6–O3 3.303 → 3.537", "Hf2–O3 2.384 → 2.223", "Zr2–O3 2.295 → 2.135", "O3–O9 3.900 → 4.061", "O3–O1 1.307 → 1.451", "O12–Zr2 2.086 → 2.180"], "shortest_distances_between_a_vacancy's_neighbours_Å": ["O–O 1.31 → 1.45 (2.73 in the perfect crystal)", "O–O 2.61 → 2.61 (2.54 in the perfect crystal)", "O–O 2.66 → 2.79 (2.53 in the perfect crystal)", "O–O 2.73 → 2.74 (2.56 in the perfect crystal)", "O–O 2.79 → 2.78 (2.56 in the perfect crystal)", "O–O 2.82 → 2.83 (2.66 in the perfect crystal)"], "columns": "atom | place at x = 0, in Å from the defect's middle | move to x = 1, in Å | moments at x = 0 and 1, in μB | Bader charges likewise", "nearest_atoms": ["O1 | -0.37 -0.54 -0.73 | 0.10 -0.01 -0.14 | 0.56 0.00 | -0.31 -0.67", "H1 | -0.10 0.48 1.48 | -0.09 -0.09 -0.17 | 0.00 0.00 | 0.64 0.65", "O2 | -0.68 -0.06 2.04 | -0.02 -0.02 -0.06 | 0.00 0.00 | -1.34 -1.34", "O3 | -1.63 -0.20 -0.75 | -0.07 -0.14 -0.19 | 0.34 0.00 | -0.51 -0.80", "O4 | 1.27 1.89 1.32 | 0.02 0.01 0.00 | 0.00 0.00 | -1.34 -1.34", "O5 | 1.37 -2.85 -1.25 | 0.03 -0.05 0.01 | 0.00 0.00 | -1.40 -1.40", "Hf1 | 0.06 -1.83 -2.68 | -0.05 0.06 0.09 | 0.01 0.00 | 2.76 2.77", "O6 | -1.51 2.33 1.37 | 0.00 0.00 0.00 | 0.00 0.00 | -1.34 -1.34", "Zr1 | 2.60 -1.83 0.11 | -0.03 0.00 -0.01 | 0.00 0.00 | 2.71 2.71", "O7 | 1.84 -0.82 1.79 | 0.00 0.00 0.00 | 0.00 0.00 | -1.38 -1.38", "O8 | -1.42 2.37 -1.42 | 0.01 0.02 0.01 | 0.01 0.00 | -1.34 -1.34", "O9 | 1.51 2.02 -1.40 | 0.03 0.04 -0.01 | 0.00 0.00 | -1.32 -1.32", "O11 | 3.18 -0.14 -0.76 | 0.00 0.00 0.00 | 0.00 0.00 | -1.37 -1.37", "Zr2 | -2.90 -1.93 0.07 | 0.07 0.05 -0.04 | 0.02 0.00 | 2.72 2.73", "Hf2 | -2.47 0.99 -2.63 | 0.04 -0.03 0.05 | 0.00 0.00 | 2.77 2.78", "O12 | -4.08 -3.17 1.27 | 0.00 0.00 0.00 | 0.01 0.00 | -1.38 -1.39"]}, "curves_in_HSE06": {"columns": "x | Q in u½Å | the cell's energy in eV above its own minimum, of v_Zr–H_i(0) | of v_Zr–H_i(-1). Brackets mark a point that the curve leaves out, as one charge's electrons are changing their state there or before it, and a dash one that wasn't obtained.", "points": ["-1.44 | -3.97 | 2.586 | 6.796", "-1.05 | -2.89 | 1.394 | 5.005", "-0.69 | -1.89 | 0.599 | 3.495", "-0.33 | -0.92 | 0.142 | 2.246", "0.00 | 0.00 | 0.000 | 1.291", "0.25 | 0.69 | 0.080 | 0.738", "0.50 | 1.38 | 0.314 | 0.333", "0.75 | 2.07 | 0.693 | 0.085", "1.00 | 2.76 | 1.173 | 0.000", "1.32 | 3.65 | (1.610) | 0.147", "1.65 | 4.55 | – | 0.609", "1.97 | 5.45 | – | 1.410", "2.31 | 6.37 | – | 2.607"]}, "host_crystal": {"primitive_cell_Å": ["0.0000 5.0511 0.0000", "-0.0077 0.0000 5.0781", "5.2654 0.0000 -0.0080"], "supercell_matrix": [[-2, 1, -1], [1, -2, -1], [-1, -2, 1]], "nearest_image_Å": 12.5, "means_over_directions_in_r²SCAN": {"optical_permittivity": 4.88, "static_permittivity": 23.6, "mean_longitudinal_optical_phonon_meV": 83}, "masses_of_one_band_and_valley_in_HSE06": {"electron": {"density_of_states": 1.8, "harmonic_mean": 1.8}, "hole": {"density_of_states": 2.5, "harmonic_mean": 1.7}}}, "run_times": ["HSE06 relaxation and search for lower electronic states in our DFT code, 3 runs (144 atoms): 28 to 36 s each on one H100.", "HSE06 in our DFT code: both charges' relaxations, the points of both curves, and the searches for lower electronic states (144 atoms): 230 s on one H100.", "HSE06 relaxation of the perfect supercell, and band edges in the primitive cell, in our DFT code (144 atoms): 24 s on one H200.", "HSE06 electron–phonon couplings with the band edges in our DFT code (144 atoms): 162 s on one H100.", "DD-r²SCAN in our DFT code: both charges' relaxations, the points of both curves, and the searches for lower electronic states (144 atoms): 353 s on one H100.", "DD-r²SCAN relaxation of the perfect supercell, and band edges in the primitive cell, in our DFT code (144 atoms): 24 s on one H200.", "HISS in our DFT code: both charges' relaxations, the points of both curves, and the searches for lower electronic states (144 atoms): 325 s on one H100.", "HISS relaxation of the perfect supercell, and band edges in the primitive cell, in our DFT code (144 atoms): 34 s on one H200.", "r²SCAN in our DFT code: both charges' relaxations, the points of both curves, and the searches for lower electronic states (144 atoms): 871 s on 32 vCPUs (Intel Xeon 6975P-C).", "r²SCAN relaxation of the perfect supercell, and band edges in the primitive cell, in our DFT code (144 atoms): 17 s on 32 vCPUs (AMD EPYC)."]}